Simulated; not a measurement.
{"formula": "BaCuP2O7", "space_group": "P-1", "property": "surface energy and band edges", "of": {"face": "(0 1 -1)", "termination": "O, with O at 0.20 Å, Ba at 0.39 Å and CuPO2 at 0.85 Å beneath it as cut"}, "method": {"name": "r²SCAN on a slab, with HSE06 for the band edges that are marked so", "program": "dft", "known_error": "Magnets with a gap are untested, and on ten faces of other crystals ionisation energies were on average 0.8 eV too low in r²SCAN and 0.4 eV off in HSE06, and up to 1.7 and 1.1 too low."}, "notes": ["The slab was started in the crystal's magnetic order, and no other was tried at the face.", "The band edges are the crystal's own, and leave out the face's states in the gap.", "The moments are sizes, for each element's outermost atoms, however deep those lie. Each is within a sphere whose radius is about 0.4 of its atom's shortest bond, so a change in that bond at the face changes the value by that alone.", "The cut breaks 16.5 Ba–O (2.77 to 3.17 Å) and 4.1 Cu–O (2.34 Å) bonds per nm², for the two new faces together.", "The slab's atoms weren't shaken in DFT, so any distortion that orders the orbitals at the face may have been missed. In our tests with a U on six faces whose ions have a choice of orbitals, shaking lowered two surface energies, by 12 and 23%.", "The slab is bare and stoichiometric. A learned potential (PET-OMat) chose its cut and starting positions, from which r²SCAN relaxed it, with its middle held. A reconstruction may have been missed.", "The remaining notes are on the crystal's structure and ground state.", "r²SCAN can choose the wrong magnetic order, or give one to a crystal that really has none."], "caution": "The crystal's structure or ground state is in some doubt; see the notes after the results.", "structure": {"cell": {"a": 5.225, "b": 7.424, "c": 7.598, "alpha": 103.07, "beta": 91.39, "gamma": 95.76}, "sites": [["Ba", "2i", 0.1943, 0.2764, 0.4267], ["Cu", "2i", 0.18, 0.1441, 0.9017], ["P", "2i", 0.2886, 0.6885, 0.902], ["P", "2i", 0.3108, 0.7662, 0.283], ["O", "2i", 0.0874, 0.888, 0.295], ["O", "2i", 0.0911, 0.8326, 0.9163], ["O", "2i", 0.2183, 0.5234, 0.75], ["O", "2i", 0.274, 0.6205, 0.0898], ["O", "2i", 0.2986, 0.6563, 0.4275], ["O", "2i", 0.4279, 0.1189, 0.711], ["O", "2i", 0.4365, 0.2191, 0.1012]], "relaxed_in": "r²SCAN", "starting_structure": "a measured one from the Crystallography Open Database", "slab": {"atoms": 132, "thickness_A": 17.6, "surface_cell": {"a": 10.24, "b": 10.45, "gamma": 114.8}}}, "values": {"surface_energy_J_per_m2": 0.58, "ionisation_energy_eV": 6.22, "electron_affinity_eV": 4.39, "ionisation_energy_hse06_eV": 7.49, "electron_affinity_hse06_eV": 3.17, "gap_at_face_eV": 1.26, "filled_surface_states_above_valence_top_eV": 0.57, "tensile_surface_stress_averaged_over_directions_N_per_m": 0.3, "outer_atoms_move_out_from_slab_middle_A": {"O": -0.07}, "moment_within_spheres_of_topmost_atoms_μB": {"Cu": 0.68}, "their_moment_within_spheres_in_the_crystal_μB": {"Cu": 0.72}}, "ground_state": {"method": "r²SCAN", "program": "dft", "energy_above_hull_meV_per_atom": 0, "magnetic_order": "antiferromagnetic"}, "notes_on_the_results": {"notes": ["The remaining notes are on the crystal's structure and ground state.", "Without a U, the gap in r²SCAN of a compound with moments on an open d shell can be several times too narrow."]}, "run_times": {"this_property": ["The learned potential PET-OMat, first guess at the structure, which DFT may not use (44 atoms): 10 s on 4 vCPUs (Intel Xeon).", "The learned potential PET-OMat, screening and relaxations of candidate slabs, 4 runs: from 5.0 min (at most 96 atoms, 1 face) to 21 min (at most 200 atoms, 9 faces) on 16 vCPUs, summing to 38 min.", "r²SCAN relaxation in a fixed cell, 8 runs (spin-polarised, cell with vacuum): from 98 s (88 atoms, 6 k-points, 7 steps) to 5.3 min (132 atoms, 4 k-points, 13 steps) on 16 vCPUs (AMD EPYC), summing to 23 min.", "r²SCAN single point, 15 runs (spin-polarised): from 17 s (44 atoms, 24 k-points) to 2.7 min (132 atoms, 9 k-points, cell with vacuum) on 16 vCPUs (AMD EPYC), summing to 18 min.", "r²SCAN single point with band energies, 5 runs (spin-polarised): from 16 s (44 atoms, 12 k-points, bands at 1 k-point) to 5.0 min (132 atoms, 6 k-points, bands at 17 k-points, cell with vacuum) on 16 vCPUs (AMD EPYC), summing to 19 min.", "HSE06 single point with band energies (44 atoms, 12 k-points, bands at 4 k-points, spin-polarised): 1.8 min on 32 vCPUs (AMD EPYC).", "HSE06 single point, 4 runs (88 atoms, 4 k-points, spin-polarised, cell with vacuum): 94 min to 1.7 h each on 32 vCPUs (AMD EPYC), summing to 6.5 h.", "Together these used 236 vCPU-hours.", "These runs were for 4 cuts of its faces together."]}}